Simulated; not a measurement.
{"formula": "Rb3LiZn2F8", "space_group": "P-3m1", "property": "refractive index and optical absorption", "method": {"name": "r²SCAN by independent particles, moved to HSE06's gap, without excitons, local fields, phonons or spin–orbit coupling", "program": "dft", "known_error": "In our tests on 54 crystals with direct gaps over 1.2 eV, it missed the refractive index measured below the gap by 3% on average, while Abbe numbers were about a quarter too high, and absorption near the edge was often only half the measured."}, "notes": ["The onsets rest on HSE06's gap, which is too narrow in such halides, and leave out excitons, which lower a real edge and so take back part of that error. In our tests on five, that gap lay from 1.5 eV under the measured edge of absorption to 0.3 above it.", "The remaining notes are on the crystal's structure and ground state.", "The gap of a halide in r²SCAN is typically 25 to 35% too narrow, by our tests."], "structure": {"cell": {"a": 5.837, "c": 7.706}, "sites": [["Rb", "1a", 0, 0, 0], ["Rb", "2d", "1/3", "2/3", 0.359], ["Li", "1b", 0, 0, 0.5], ["Zn", "2d", "1/3", "2/3", 0.7769], ["F", "2d", "1/3", "2/3", 0.0168], ["F", "6i", 0.1631, 0.8369, 0.6686]], "relaxed_in": "r²SCAN", "starting_structure": "a calculated one from the Alexandria database"}, "values": {"refractive_index_at_long_wavelengths": 1.44, "electronic_permittivity": 2.06, "refractive_index_at_589_nm": 1.44, "refractive_index_at_589_nm_by_polarisation": {"across c": 1.44, "along c": 1.45}, "birefringence_at_long_wavelengths": 0.015, "birefringence_at_589_nm": 0.016, "abbe_number": 93, "onset_of_direct_absorption_at_1_per_μm_eV": 7.27, "onset_above_band_gap_eV": 0.03, "onset_of_direct_absorption_at_10_per_μm_eV": 8.47, "direct_absorption_at_589_nm_per_μm": 0, "efficiency_of_an_ideal_solar_cell_0.5_μm_thick_by_direct_absorption_percent": 0.0}, "ground_state": {"method": "r²SCAN", "program": "dft", "energy_above_hull_meV_per_atom": 83, "magnetic_order": "none"}, "notes_on_the_results": {"notes": ["Every transition is moved up by 1.57 eV, which makes the least direct gap 7.24 eV, as in HSE06. That is also its band gap.", "The transition across r²SCAN's least direct gap, at Γ, is allowed: its Kane energy 2|p|²/m is 1.71 eV, as a mean over polarisations (2.6 across c and 0.00 along c). That is summed over the 4 transitions within about 0.03 eV of the lowest. Another strong transition lies only 0.13 eV higher, and isn't counted.", "Some polarisation reaches 1 per μm at 7.25 eV, and at 7.37 eV all of them do, a spread of 0.12 eV. By axis, it is first reached at 7.25 eV across c and 7.37 eV along c.", "Up to 14 eV, the mean ε₂, smoothed by 0.1 eV, has peaks of 1.2 at 9.4 eV and 2.4 at 12.9 eV."]}, "run_times": {"this_property": ["HSE06 single point with band energies (14 atoms, 36 k-points, bands at 3 k-points): 22 s on 16 vCPUs (Intel Xeon).", "r²SCAN single point with independent-particle optics (14 atoms, 100 k-points, 106 bands, k·p interpolation between the k-points): 60 s on 4 vCPUs (Intel Xeon).", "r²SCAN single point with independent-particle optics (14 atoms, 100 k-points, 1 k-point for the optics, 32 empty bands): 19 s on 4 vCPUs (Intel Xeon).", "Together these used 11 vCPU-minutes."]}}